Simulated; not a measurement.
{"formula": "Ni2VSn", "space_group": "C2/m", "property": "an error bar on a formation energy", "method": {"name": "BEEF-vdW's ensemble, starting from the crystal as relaxed in r²SCAN", "program": "VASP 6.6.1", "settings": {"compare": "elements"}, "run_in": "BEEF-vdW", "as_run": ["Energies in BEEF-vdW, by VASP. Each spread is one standard deviation over its ensemble of functionals, with the structures and densities held.", "The crystal was relaxed again in BEEF-vdW, from its ground state's magnetic order, and its volume grew by 3.7%."], "by_quantity": ["formation energy: BEEF-vdW, with its ensemble's spread"], "in_general": "The crystal, its elements and competing phases are relaxed in BEEF-vdW, a trained functional with an ensemble of variants (Wellendorff et al., 2012). Of our 124 nonmagnetic compounds, 65% had a measured enthalpy within one spread. BEEF-vdW's formation enthalpies were 0.18 eV per atom too shallow for insulators, 0.12 for carbides, nitrides and borides, and about right for intermetallics. The spread misses errors that all variants share, as in NiO. VASP gives the energies, their parts, forces and stresses, and ASE makes the ensemble's members from the parts. Our own scripts step the structures to their minima, take differences between phases, and work out the members' spread and shares."}, "notes": ["Energies in BEEF-vdW, by VASP. Each spread is one standard deviation over its ensemble of functionals, with the structures and densities held.", "It wasn't set against any competing phase.", "All the ensemble's functionals are GGAs, so its spread leaves out what a U or exact exchange would do to d or f electrons with moments. Our 124 test compounds had no moments."], "values": {"formation_energy_in_BEEF-vdW_in_eV_per_atom": -0.112, "spread_of_the_formation_energy_over_BEEF-vdW's_ensemble_in_eV_per_atom": 0.103}, "structure": {"cell": {"a": 7.549, "b": 4.15, "c": 7.574, "beta": 113.26}, "sites": [["Ni", "4i", 0.1223, 0, 0.3716], ["Ni", "4i", 0.3746, 0, 0.1252], ["V", "4i", 0.2513, 0, 0.7503], ["Sn", "2a", 0, 0, 0], ["Sn", "2d", 0, 0.5, 0.5]], "relaxed_in": "r²SCAN", "starting_structure": "a measured one from the Crystallography Open Database"}, "notes_on_the_results": {"notes": ["The crystal was relaxed again in BEEF-vdW, from its ground state's magnetic order, and its volume grew by 3.7%.", "Formation energy: −0.112 eV per atom, with a spread of 0.103, from ferromagnetic fcc Ni (space group Fm-3m), bcc V (space group Im-3m) and grey Sn (space group Fd-3m)."], "on_the_method": {"uncertainty_of_the_calculation": {"formation energy": "0.1 eV per atom"}}}, "run_times": {"this_calculation": ["VASP, BEEF-vdW single point, 2 runs (16 atoms, spin-polarised): 2.0 min (24 k-points, light settings) and 15 min (240 k-points) on 32 vCPUs (Intel Xeon).", "The learned potential PET-OMat, finite-difference Hessian to precondition DFT's relaxation (16 atoms): 10 s on 4 vCPUs (AMD EPYC).", "VASP, BEEF-vdW relaxation (16 atoms, 96 k-points, spin-polarised, 5 steps): 28 min on 32 vCPUs (Intel Xeon).", "VASP, BEEF-vdW single point with its error ensemble (16 atoms, 240 k-points, spin-polarised): 14 min on 32 vCPUs (Intel Xeon).", "VASP, BEEF-vdW single point with its error ensemble, 3 runs: from 22 s (1 atom, 20×20×20 k-mesh) to 40 s (1 atom, 21×21×21 k-mesh, spin-polarised) on 16 vCPUs (AMD EPYC), summing to 92 s.", "Together these used 32 vCPU-hours."]}}